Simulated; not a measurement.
{"fragment": "AlH", "formula": "AlH", "face": "Mo(110)", "about": "Part of a network of reactions for the thermal atomic layer deposition of Mo on itself. The slab was cut from the crystal at rev-vdW-DF2's lattice (a = 3.149 Å), and is 6.7 Å thick, with its lowest 50% of atoms held. In rev-vdW-DF2's tests of this slab with Cl, CO and an adatom, a finer k-mesh than the energies' moved an energy of adsorption by up to 0.03 eV (1.5%), a wider cell (where the site was the same) by 0.02 eV (0.8%), and more held layers by 0.02 eV (0.9%), where the percentages are of those energies' mean size. ", "method": "Plane-wave PAW DFT. rev-vdW-DF2 made the structures and vibrations, from starts that learned potentials proposed, and r²SCAN+rVV10, optB88-vdW and RPBE are single points on those structures. optB88-vdW is close kin to rev-vdW-DF2, so their agreement shows little, and RPBE has no dispersion, so it binds large fragments too weakly. A star marks what is adsorbed. Each fragment is alone in its cell on a clean face, where a film that grows is crowded and rough. Energies are electronic, with no zero-point energy unless they say so. The slab is Mo64, with its lowest 32 atoms held, in a cell of 1.12 nm² by 22.5 Å, with a dipole correction. Its k-mesh is 2×2 shifted for structures and 3×3 for energies, which are extrapolated from a Gaussian smearing of 0.2 eV. Each energy had a search for lower electronic states. rev-vdW-DF2's also tested for a magnet, and the other methods have spin only where it found one. Free molecules and solids were relaxed in rev-vdW-DF2 too, in cells and meshes of their own, and each method has one cutoff for them and the slab. Atoms count as bonded within 1.22 times the sum of their covalent radii plus 0.1 Å, and hollows of different stacking aren't told apart. Wavenumbers are with the slab held still, so by the reduced mass the stretch of a bond to one of its atoms is too low, by up to about half where that atom is much the lighter.", "search": "The learned potential PET-MAD relaxed 32 starts, which were made by docking it at random sites. It then tried 16 changes to the lowest. Another learned potential relaxed 48 more starts. DFT relaxed 4 of the proposed structures.", "known_errors": ["Against 9 binding energies of H, O and small molecules on Ru, Rh and Ir, derived from measurements, the mean absolute error was 0.33 eV (29% of the mean size) in rev-vdW-DF2, 0.49 (43%) in r²SCAN+rVV10, 0.33 (29%) in optB88-vdW and 0.29 (25%) in RPBE. In rev-vdW-DF2, all of them were too strong. RPBE's error is mostly that of NH₃ and two alkanes, which it binds too weakly or not at all. In rev-vdW-DF2, 7 differences between them of over 0.2 eV (0.61 on average) were 25% off, and 100% had the right sign. So rev-vdW-DF2 missed our pass mark (0.2 eV and 25%, with differences under 50% off and 85% right in sign). Trends between faces are barely tested. No measured case had a halogen, a precursor or a large ligand, or was on Mo or a compound.", "In all 26 whole reactions that were checked against tabulated enthalpies (of metal halides, carbonyls and RuO₄), all four methods put the way from the gaseous precursor to the film too far uphill, by a mean 1.6 to 1.9 eV a molecule (47% to 57% of the mean size). Their spread doesn't show this error, and how it's shared among the steps is unknown.", "A random 75 early fragments were searched again, about three times as hard and from another seed. In rev-vdW-DF2 that found a state over 0.1 eV lower (3% of a mean formation energy) in 6 of them, by at most 0.8 eV. The larger ones among them had had about 50 to 65 starts on PET-MAD, where later ones have 112."], "first_starts_that_became_something_else_on_PET-MAD": {"Al* + H*": 19}, "formation_energy_eV": {"reaction": "Al(solid) + 0.5 H2(g) → AlH*", "rev-vdW-DF2": -0.86, "r²SCAN+rVV10": -0.86, "optB88-vdW": -0.9, "RPBE": -0.57, "range": "0.33 eV, 41% of their mean size (0.04 eV without RPBE)", "signs": "agree"}, "in_rev-vdW-DF2": {"bonded": "Al to 4 Mo; H to 1 Mo", "bonds_to_the_slab_Å": {"Al1–Mo(s)": [2.55, 2.56, 2.98, 2.98], "H2–Mo(s)": [1.87]}, "own_bonds_Å": {"Al1–H2": 1.78}, "bader_charge_e": 0.11, "bader_charges_e": {"Al1": 0.72, "H2": -0.61}, "work_function_eV": {"clean": 4.84, "with_it": 4.62}, "d_band_centre_of_the_bonded_atoms_when_clean_eV": -0.21, "largest_move_of_a_slab_atom_Å": 0.08, "wavenumbers_cm-1": "56 202 214 274 1028 1299", "poses_and_their_eV_above_it_on_the_structures_mesh": [["Al to 4 Mo; H to 1 Mo", 0.0], ["Al to 4 Mo", 0.07], ["Al to 4 Mo; H to 1 Mo", 0.14]], "structure_Å": "Al1 0.00 0.00 1.99; H2 -1.04 -1.45 1.90; Mo(s) -1.82 1.30 0.03; Mo(s) -0.95 -1.36 0.04; Mo(s) 0.93 1.31 0.01; Mo(s) 1.84 -1.29 0.03"}, "doubts": ["Some of these results are doubtful; see the notes after them."], "notes_on_the_results": {"doubts": ["In DFT 1 of its 4 starts didn't stay whole, and the lowest of those became Al* + H*, so this minimum may be a high and short-lived one, whose energy is no guide to how strongly the face binds it."]}, "run_times": ["a search for a fragment's poses with the learned potential PET-MAD (66 atoms): 60 s on 16 vCPUs (AMD EPYC).", "relaxations with a learned potential, and not DFT (66 atoms): 5 s on one shared H100.", "rev-vdW-DF2 relaxation of a slab, 5 runs (64 to 66 atoms): 29 to 133 s each on 16 vCPUs (AMD EPYC, Intel Xeon).", "rev-vdW-DF2 single point on a slab, with a search for lower electronic states, 3 runs (64 to 66 atoms): 19 to 878 s each on 16 vCPUs (AMD EPYC, Intel Xeon).", "r²SCAN+rVV10 single point on a slab, with a search for lower electronic states, 2 runs (64 to 66 atoms): 123 to 372 s each on 16 vCPUs (AMD EPYC, Intel Xeon).", "optB88-vdW single point on a slab, with a search for lower electronic states, 2 runs (64 to 66 atoms): 37 to 100 s each on 16 vCPUs (AMD EPYC, Intel Xeon).", "RPBE single point on a slab, with a search for lower electronic states, 2 runs (64 to 66 atoms): 32 to 33 s each on 16 vCPUs (AMD EPYC).", "rev-vdW-DF2 force constants of an adsorbate by finite differences in the DFT code (66 atoms): 167 s on 16 vCPUs (AMD EPYC)."]}